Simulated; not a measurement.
{"film": "amorphous Ge₂As₃Se₅", "guest": "Li", "charge": "+1", "method": "Plane-wave PAW DFT in our DFT code, at Γ, in fixed periodic cells with one added atom of the guest. Many starts were proposed by a learned potential, and r²SCAN found every structure here, with a cutoff of 330 eV, coarse grids and a held total spin. Energies are single points at those structures, with a free spin and the program's search for lower electronic states, in r²SCAN, r²SCAN+rVV10 and PBEsol at 570 eV, and in HSE06 and DD-PBE0 at 510 eV. (The cutoffs are smooth, and the program's warnings quote their upper ends, 10% higher.) Another method may prefer another site, spin or path than r²SCAN's. DD-PBE0 is PBE0 with 1/ε∞ of exact exchange, here 0.14. A full shell with a wide gap was tested for a magnetic state only in r²SCAN. There is no spin–orbit coupling, and no thermal or zero-point term. A cell's highest filled and lowest empty Kohn–Sham levels are given where they lie at the guest, shifted for its images, which can put them outside the gap.", "cells": "The film is modelled by 6 periodic cells, with no surface, which were chosen from 10 for a low energy and a wide gap. First a learned NEP potential quenched them from the melt at a median rate of about 0.5 K/ps under 0.3 GPa, and the learned PET-MAD-S 1.6 annealed those. r²SCAN, in an earlier build of our DFT code, then aged each by keeping whichever of over 100 local disturbances lowered it, and r²SCAN+rVV10 relaxed it to zero stress. This record uses 2 of them.", "check_against_measurements": "This film and charge haven't been checked. In the method's main check, which it missed, singly charged ions' barriers in SiO₂ and As₂Se₃ were about a quarter too low. Six looser comparisons were from 56% too low to 31% too high, and four disputed or doubtful measurements were missed by factors of 2 to 9.", "known_errors": "Cells' barriers scatter by a median 21% of their mean. A missed chain leaves a barrier too high, and a missed site too low. Searched twice as hard from another seed, 11 barriers under 2.8 eV moved by a mean of 7% (37% at worst). Higher ones are usually too high: 11 moved by a mean of 12% (39% at worst), mostly downwards. The RPA, at r²SCAN's structures, differed from 113 full shells' barriers by a mean of 4%, and VASP's r²SCAN from 14 barriers by 1%. In cells four times as large, 9 barriers at charge +1 moved by a mean of 1.4%, and 3 other saddles weren't found again. Real films have rarer and deeper traps, and other defects, than a few small cells do.", "film_alone": {"atoms_in_a_cell": {"As": 30, "Ge": 20, "Se": 50}, "density_g_per_cm3": 4.48, "r²SCAN_permittivity_at_Γ_as_a_median_of_three_cells": {"static": 9.21, "optical": 6.99}, "gap_at_Γ_eV": {"r²SCAN": 1.32, "r²SCAN+rVV10": 1.31, "PBEsol": 1.06, "HSE06": 1.78, "DD-PBE0": 1.85}, "flaws_summed_over_these_cells": {"As with 4 bonds": 1, "Ge with 3 bonds": 2, "Ge with 2 bonds": 2, "Se with 3 bonds": 3, "Se with 1 bonds": 2}}, "definitions": "A cell's barrier is the highest top on the lowest chain of hops found that takes the guest from its lowest site to a site at least 10 Å away, and counts from the lowest site. The search, in r²SCAN, pulled the guest from the low sites in many directions, ran elastic bands between some of them, converged the saddles that mattered, and relaxed to both sides of each. The other methods were run only at the first site and r²SCAN's one or two highest tops, so they can miss their own highest. It's that atom's own barrier, with no field and no other defect. The charge is the whole cell's, and the barrier has no correction for its images. The film's strain energy is that of its atoms as they stand, with the guest taken away, over the untouched film. Its lasting change compares the last site with the first, each emptied and relaxed. Two of the film's atoms count as bonded up to 0.33 Å over their covalent radii's sum, unless both are Si, Ge, B or P and they share two or more N, O or C neighbours. A bond is listed as broken or made only if their distance also changes by over 0.5 Å, and a metal's contacts with metals, Si or Ge aren't listed.", "this_charge's_mean_energy_over_the_stablest_at_mid-gap_eV": {"r²SCAN": 0.0, "HSE06": 0.0}, "mean_barrier_eV": {"r²SCAN": 0.6, "r²SCAN+rVV10": 0.59, "PBEsol": 0.54, "HSE06": 0.6, "DD-PBE0": 0.59}, "methods_spread_percent_of_r²SCAN's": 10, "methods_agree_on_the_cells'_order": false, "rates": {"about": "log₁₀ of the rate a second of such a move, from each method's mean barrier, with an assumed prefactor of 10¹³ a second, no field, and the film and the charge unchanged. An error of 0.2 eV is 1.5 powers of ten at 400 °C.", "100 °C": {"r²SCAN": 4.9, "r²SCAN+rVV10": 5.0, "PBEsol": 5.7, "HSE06": 4.9, "DD-PBE0": 5.0, "r²SCAN's_slowest_and_fastest_cells": [4.8, 5.0]}, "400 °C": {"r²SCAN": 8.5, "r²SCAN+rVV10": 8.6, "PBEsol": 9.0, "HSE06": 8.5, "DD-PBE0": 8.6, "r²SCAN's_slowest_and_fastest_cells": [8.5, 8.6]}}, "by_cell": {"cell 1": {"search": "4 paths that a learned potential proposed, 236 pulls (13 of them drawing together atoms of the film that had lost a bond) and 8 bands met 73 sites and 40 converged saddles, in 15,130 force calls, of which the last 4,008 gained little or nothing.", "barrier_eV": {"r²SCAN": 0.6, "r²SCAN+rVV10": 0.6, "PBEsol": 0.51, "HSE06": 0.63, "DD-PBE0": 0.6}, "r²SCAN": {"lowest_site": {"film's_bonds_changed": {"broken": {"As–Se": 2, "As–As": 1, "Ge–Se": 2}, "made": {"As–Se": 3, "Ge–Se": 2}}, "neighbours_Å": "Se 2.50, Se 2.64, Se 2.66, Se 2.72, As 2.81", "guest's_Bader_charge_e": 0.89, "cell's_moment_μB": 0, "film's_strain_energy_eV": -0.09, "atoms_within_3.6_Å_of_the_guest_xyz": "Se 1.57 -0.03 -1.95; Se 0.83 0.79 2.38; Se -2.20 -1.04 1.06; Se 0.65 -2.64 0.12; As -1.30 2.49 -0.01; Ge -0.81 -0.85 3.03"}, "highest_top": {"distance_from_the_lowest_site_Å": 6.7, "film's_bonds_changed_since_then": "none", "neighbours_Å": "Se 2.52, Se 2.56, Se 2.60, As 3.00", "guest's_Bader_charge_e": 0.9, "cell's_moment_μB": 0, "film's_strain_energy_eV": -0.01, "atoms_within_3.6_Å_of_the_guest_xyz": "Se 0.18 1.34 -2.12; Se 0.27 -0.13 2.54; Se 0.17 -2.59 0.06; As 2.32 -1.71 0.83; Se -2.93 -0.18 -1.53"}, "hops": [{"top_eV": 0.38, "neighbours_at_the_top_Å": "Se 2.45, Se 2.68, As 2.78", "next_site_eV": 0.27, "neighbours_there_Å": "Se 2.50, Se 2.60, Se 2.65", "guest_moves_Å": 3.1, "film's_largest_move_Å": 0.6}, {"top_eV": 0.5, "neighbours_at_the_top_Å": "Se 2.56, Se 2.57, Se 2.65", "next_site_eV": 0.43, "neighbours_there_Å": "Se 2.58, Se 2.81, As 2.91, Se 3.00", "guest_moves_Å": 3.8, "film's_largest_move_Å": 0.5}, {"top_eV": 0.6, "neighbours_at_the_top_Å": "Se 2.52, Se 2.56, Se 2.60, As 3.00", "next_site_eV": 0.38, "neighbours_there_Å": "Se 2.66, Se 2.69, Se 2.77, Se 2.86", "guest_moves_Å": 7.4, "film's_largest_move_Å": 0.4, "lesser_sites_passed": 2}, {"top_eV": 0.49, "top_is": "a site with next to no barrier beside it", "neighbours_at_the_top_Å": "Se 2.56, Se 2.67, Se 2.85, Se 2.88", "next_site_eV": 0.44, "neighbours_there_Å": "Se 2.57, Se 2.68, Ge 2.72, Se 2.73", "guest_moves_Å": 2.9, "film's_largest_move_Å": 0.2, "lesser_sites_passed": 1}], "film's_bonds_changed_at_the_end": "none", "lasting_change_in_the_film_eV": 0.0}}, "cell 2": {"search": "99 pulls and 9 bands met 36 sites and 9 converged saddles, in 4,865 force calls, of which the last 3,833 gained little or nothing.", "barrier_eV": {"r²SCAN": 0.59, "r²SCAN+rVV10": 0.59, "PBEsol": 0.57, "HSE06": 0.57, "DD-PBE0": 0.58}, "r²SCAN": {"lowest_site": {"film's_bonds_changed": "none", "neighbours_Å": "Se 2.50, Se 2.54, Se 2.63, Se 2.75", "guest's_Bader_charge_e": 0.89, "cell's_moment_μB": 0, "film's_strain_energy_eV": 0.15, "atoms_within_3.6_Å_of_the_guest_xyz": "Se 0.69 -2.17 1.04; Se 1.90 1.42 -0.89; Se -1.21 -0.99 -2.11; Se -2.13 1.32 1.13; Ge 3.45 -0.44 -0.84; As -0.44 -1.78 3.08"}, "highest_top": {"distance_from_the_lowest_site_Å": 3.5, "film's_bonds_changed_since_then": "none", "neighbours_Å": "Se 2.49, As 2.50, Se 2.50, Ge 3.00", "guest's_Bader_charge_e": 0.89, "cell's_moment_μB": 0, "film's_strain_energy_eV": 0.29, "atoms_within_3.6_Å_of_the_guest_xyz": "Se 1.84 -1.16 -1.22; As 0.22 2.00 -1.48; Se -0.85 -1.53 1.79; Ge 0.27 -2.97 -0.28; Se -1.78 -2.13 -1.42"}, "hops": [{"top_eV": 0.59, "neighbours_at_the_top_Å": "Se 2.49, As 2.50, Se 2.50, Ge 3.00", "next_site_eV": 0.11, "neighbours_there_Å": "Se 2.64, Se 2.66, Se 2.73, As 2.87, As 2.99", "guest_moves_Å": 5.1, "film's_largest_move_Å": 0.3}, {"top_eV": 0.45, "neighbours_at_the_top_Å": "Se 2.43, Se 2.48, Se 2.70, As 2.73, Ge 3.06", "next_site_eV": 0.09, "neighbours_there_Å": "Se 2.60, Se 2.63, Se 2.63, Se 2.68", "guest_moves_Å": 4.6, "film's_largest_move_Å": 0.3, "lesser_sites_passed": 1}, {"top_eV": 0.22, "neighbours_at_the_top_Å": "Se 2.61, Se 2.67, Se 2.68", "next_site_eV": 0.16, "neighbours_there_Å": "Se 2.62, Se 2.73, Se 2.75, Se 2.85, Se 2.90", "guest_moves_Å": 2.6, "film's_largest_move_Å": 0.7}], "film's_bonds_changed_at_the_end": "none", "lasting_change_in_the_film_eV": 0.0}}}, "doubts": ["Some of these results are doubtful; see the notes after them."], "notes_on_the_results": {"doubts": ["At the lowest site in cell 1, the guest binds to or undoes a flaw of the cell's own (As with 4 bonds, Se with 1 bonds, Se with 3 bonds), which may hold some of the charge, and may be rarer in a real film."]}, "run_times": ["further relaxations at one charge, in r²SCAN at the searches' cutoff, in our DFT code, 2 runs (101 atoms): 105 to 107 s each on one H100.", "a stretch of the search for hops, in r²SCAN at the searches' cutoff, in our DFT code, 3 runs (101 atoms): 593 to 1,059 s each on one H100.", "searches for saddles and their ends with a learned potential, and not DFT, 2 runs (101 atoms): 58 to 129 s each on one shared H100.", "saddles from proposed paths, in r²SCAN at the searches' cutoff, in our DFT code (101 atoms): 116 s on one H100.", "single points in r²SCAN, with the search for lower states, in our DFT code, 7 runs (100 to 101 atoms): 194 to 1,271 s each on 8 vCPUs (AMD EPYC 9755).", "single points in r²SCAN, then r²SCAN+rVV10, then PBEsol, with the search for lower states, in our DFT code, 6 runs (101 atoms): 442 to 607 s each on 8 vCPUs (AMD EPYC 9755).", "single points in HSE06, then DD-PBE0, with the search for lower states, in our DFT code, 6 runs (101 atoms): 45 to 61 s each on one H100.", "relaxations of the film with the guest taken out, in r²SCAN at the searches' cutoff, in our DFT code, 3 runs (100 atoms): 312 to 759 s each on 4 vCPUs (AMD EPYC, AMD EPYC 9755)."]}